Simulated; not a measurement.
{"formula": "BaSr11Al4O16F4", "space_group": "P422", "property": "large polarons", "method": {"name": "r²SCAN, by Fröhlich's model and Feynman's solution of it, from the band masses, the Born charges and the vibrations at Γ", "program": "dft", "known_error": "In our tests on six simple semiconductors and halides, the electrons' coupling lay within 20% of the value that follows from measurements in five (listed by Devreese, arXiv:cond-mat/0004497) and was half of it in CuCl (whose measured phonon we took from memory), and holes, edges of d or f bands and compounds of Pb, Bi or Po weren't tested."}, "notes": ["Masses are in electron masses, at the polar phonons' energy from each band edge, and α is the Fröhlich coupling. The model leaves out short-range forces, which can trap a carrier whatever its α.", "The remaining notes are on the crystal's structure and ground state.", "The gap in r²SCAN is typically 20 to 30% too narrow, by our tests."], "values": {"electron_frohlich_coupling": 2.79, "electron_polaron_binding_meV": 142, "electron_polaron_mass_m_e": 0.74, "hole_frohlich_coupling": 6.57, "hole_polaron_binding_meV": null, "hole_polaron_mass_m_e": null, "mean_longitudinal_polar_phonon_meV": 49}, "structure": {"cell": {"a": 6.794, "c": 11.163}, "sites": [["Ba", "1a", 0, 0, 0], ["Sr", "1b", 0, 0, 0.5], ["Sr", "1c", 0.5, 0.5, 0], ["Sr", "1d", 0.5, 0.5, 0.5], ["Sr", "8p", 0.1689, 0.3327, 0.2513], ["Al", "2e", 0.5, 0, 0], ["Al", "2f", 0.5, 0, 0.5], ["O", "8p", 0.1423, 0.3586, 0.6015], ["O", "8p", 0.1447, 0.3625, 0.8972], ["F", "2g", 0, 0, 0.2566], ["F", "2h", 0.5, 0.5, 0.2535]], "relaxed_in": "r²SCAN", "starting_structure": "a calculated one from the Materials Project"}, "ground_state": {"method": "r²SCAN", "program": "dft", "energy_above_hull_meV_per_atom": 1, "magnetic_order": "none"}, "notes_on_the_results": {"notes": ["ε∞ is 3.22 and ε₀ is 16.5, and 1/ε∞ − 1/ε₀, as a mean over directions, is 0.250. The longitudinal polar modes that screen most lie between 34 and 98 meV.", "Electrons: the conductivity mass is 0.42, and α uses ⟨√m⟩² = 0.42. Summed over the polar modes, α is 2.79, and with a mean phonon of 49 meV the length √(ħ/2mω) is 13.6 Å. The polaron is bound by 142 meV, and its mass is 0.74.", "Holes: the conductivity mass is 2.0, and α uses ⟨√m⟩² = 2.3, over 2 bands. Summed over the polar modes, α is 6.57, and with a mean phonon of 49 meV the length √(ħ/2mω) is 5.8 Å. The polaron is bound by 366 meV, and its mass is 33. The bands' mixing, which is left out, would make the polaron heavier. By direction and band, the masses run from about 1.4 to 8.3 or more, so one mass stands for them only roughly. The polaron's binding and mass count as no value, since so strongly coupled a carrier may well trap itself and hop, which a large polaron's model doesn't describe."]}, "run_times": {"this_property": ["r²SCAN DFPT Γ-point phonons, permittivity and Born charges with their ground state (36 atoms, 16 k-points, further k-points of its own for the field's response): 69 s on 16 vCPUs (AMD EPYC).", "r²SCAN single point with band energies, 2 runs (36 atoms, 16 k-points, bands at 49 k-points): 29 to 34 s each on 16 vCPUs (AMD EPYC).", "Together these used 35 vCPU-minutes."]}}